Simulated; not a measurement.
{"material": "amorphous Al₂O₃", "defect": "Co in place of Al", "method": "These results are calculated by density functional theory, in the hybrid HSE06 unless a key names another functional. The film is modelled by 6 periodic cells, with no surface, which were chosen from 8 for a low energy and a wide gap. First the learned potential PET-MAD-S 1.6 quenched them from the melt at about 60 K/ps, with springs to keep hot anions from pairing. r²SCAN then aged each by keeping whichever of over 100 local disturbances lowered it, and r²SCAN+rVV10 relaxed it to zero stress. Plain r²SCAN then relaxed its atoms once more. Each site is a random Al atom of a cell. The film only relaxes about the defect, and isn't melted or annealed with it, so an impurity that was there during growth may be bonded otherwise. Our plane-wave PAW DFT code relaxed each charge at fixed volume and spin, first in r²SCAN (500 eV) from distorted starts and from the neighbouring charges' structures, and then in HSE06 (450 eV) from the best of those, at the k-point (¼, ¼, ¼), with Γ too for the band edges. Spin–orbit coupling and zero-point motion are left out. Charged cells have Kumagai and Oba's correction, and vertical levels that of Gake et al., both in our own code, with the film's dielectric constants from perturbation theory in r²SCAN, at Γ in one to three of its cells.", "known_error": "In our tests, mostly on vacancies, H and main-group guests in oxides and nitrides, a site's thermodynamic level in HSE06 moved by 0.05 eV in VASP at the same structures (root mean square), by 0.2 in a cell four times as large, and by 0.2 with 60% more starts, which moved a mean of six sites by 0.1. Most hardly moved, and a few by 1 eV or more. Those starts moved HSE06's vertical levels by 0.4 eV, and formation energies in both HSE06 and r²SCAN by 0.2, apart from two sites in Si₃N₄. Where we compared them, HSE06's gaps of such cells lay from about 1.5 eV under measured ones (SiO₂ and AlN) to about 1 over (Nb₂O₅), so whether a level near an edge is in a real film's gap isn't settled.", "check_against_measurements": "In HSE06, eleven vertical levels in amorphous oxides were 0.9 eV from measured absorption, photoemission and detrapping energies (root mean square), which misses our bar of 0.6, though an absorption also has the attraction that these leave out. The error in a change was 1.2 eV, against 2.1 for predicting none. HSE06's thermodynamic levels in two silicate glasses failed against redox potentials in melts: under 80% of pairs were in order, and changes were worse than predicting none. A melt compensates each charge and these cells don't, and the errors follow the defect's charge, by about 1 eV for each unit.", "definitions": "A level is the Fermi level at which two relaxed charges are equal in energy, whatever barrier lies between them. A vertical level keeps the atoms of its first charge, and has no attraction between electron and hole. Each method's edges are its own highest filled and lowest empty levels of the same cell with nothing added. They can be tail states, and they and the film's own traps can lie on the miscoordinated atoms that a fast quench leaves. U is the level at which a charge gains an electron less that at which it loses one. It is given only at sites where every carrier is on or beside the defect, and the spin on the Co changes in both steps with no bond between anions made or broken, so its mean needn't be the difference of the mean levels. A carrier counts as spread if under about half of it lies in a sphere of 15 atoms' volume. So small a cell can't hold a shallow, hydrogen-like state. A state with no unpaired electron is spin-restricted. Each method has its own state of each charge, which is the lowest that it found, except that one with a spread carrier has to be 0.7 eV lower to count, and one with a carrier trapped elsewhere 0.5 eV. Charges that weren't tried can be lower, as the film itself can trap further carriers. A bond is any contact within 0.45 Å of the covalent radii's sum that no third atom bridges at over 80°. Formation energies have the Fermi level at the method's own valence edge, and exchange atoms with fcc Co and fcc Al. They leave out what the glass itself gained, where undoing the defect shows a gain. If the Co held all the change, its formal valence would be the charge plus 3. An atom's spin or share is that in its Voronoi cell.", "charges_tried": ["+1", "0", "−1", "−2"], "site": "6 of 6", "place_angstrom": [4.0, 6.62, 7.93], "bonds_of_the_Al_that_was_there_in_r2scan": "O at 1.74, O at 1.75, O at 1.77, O at 1.79 Å", "the_host_cells_atoms_by_number_of_bonds_in_r2scan": {"Al": {"4": 23, "5": 18, "6": 3}, "O": {"2": 2, "3": 60, "4": 4}}, "structure_before_relaxing_made_from_the_r2scan_host": {"lattice_angstrom": [[10.379, -0.126, -0.168], [-0.122, 10.994, 0.298], [-0.164, 0.294, 10.325]], "positions_angstrom": {"Al1": [9.37, 5.5, 9.98], "Al2": [4.65, 4.14, 8.92], "Al3": [6.24, 9.67, 0.53], "Al4": [5.31, 1.0, 8.33], "Al5": [2.15, 4.43, 6.67], "Al6": [9.16, 10.41, 7.39], "Al7": [10.15, 7.38, 1.06], "Al8": [6.72, 7.25, 6.27], "Al9": [5.57, 5.66, 3.26], "Al10": [0.75, 8.6, 6.04], "Al11": [1.83, 10.7, 7.97], "Al12": [3.55, 9.36, 9.43], "Al13": [1.16, 7.33, 8.89], "Al14": [2.05, 1.73, 5.33], "Al15": [7.47, 1.43, 6.8], "Al16": [10.28, 11.08, 3.56], "Al17": [8.65, 8.2, 3.78], "Al18": [3.04, 5.98, 4.01], "Al19": [3.95, 3.55, 1.84], "Al20": [2.92, 0.42, 2.65], "Al21": [7.67, 2.97, 0.29], "Al22": [0.22, 1.63, 0.87], "Al23": [8.01, 4.48, 5.14], "Al24": [8.55, 0.62, 9.44], "Al25": [1.61, 8.7, 3.57], "Al26": [1.1, 4.72, 2.21], "Al27": [7.91, 8.29, 9.04], "Al28": [9.87, 2.8, 3.22], "Al29": [7.86, 5.78, 2.03], "Al30": [0.35, 6.05, 4.68], "Al31": [4.38, 8.55, 2.34], "Al32": [7.7, 0.39, 2.15], "Al33": [0.78, 10.07, 10.88], "Al34": [10.03, 5.36, 7.37], "Al35": [4.69, 3.72, 5.64], "Al36": [6.99, 10.04, 4.84], "Al37": [2.98, 2.4, 10.17], "Al38": [3.97, 9.02, 6.15], "Al39": [5.11, 0.81, 4.88], "Al40": [5.52, 6.89, 0.17], "Al41": [7.06, 4.31, 7.69], "Al42": [6.58, 2.65, 3.2], "Al43": [0.52, 2.28, 8.1], "O44": [4.55, 5.19, 4.71], "O45": [7.18, 8.22, 4.81], "O46": [6.41, 8.48, 9.95], "O47": [0.77, 9.97, 4.61], "O48": [6.97, 5.53, 6.29], "O49": [1.69, 1.3, 7.05], "O50": [0.57, 3.09, 1.83], "O51": [8.92, 2.34, 10.09], "O52": [8.6, 4.95, 8.4], "O53": [5.81, 9.51, 2.21], "O54": [10.44, 4.52, 3.46], "O55": [5.61, 1.06, 6.58], "O56": [8.2, 3.13, 3.87], "O57": [7.76, 3.13, 6.46], "O58": [5.17, 9.98, 5.28], "O59": [2.89, 7.78, 8.69], "O60": [2.81, 4.63, 2.67], "O61": [3.76, 3.77, 0.11], "O62": [8.71, 7.18, 10.12], "O63": [7.9, 10.87, 6.22], "O64": [0.64, 3.85, 7.33], "O65": [8.39, 4.48, 0.94], "O66": [7.63, 10.67, 0.83], "O67": [3.2, 5.08, 7.87], "O68": [5.5, 3.97, 2.48], "O69": [1.29, 2.3, 9.73], "O70": [0.74, 8.18, -0.24], "O71": [4.92, 7.58, 6.72], "O72": [1.93, 5.6, 5.42], "O73": [5.42, 2.56, 4.56], "O74": [4.33, 7.06, 3.25], "O75": [9.32, 1.2, 2.35], "O76": [6.41, 3.8, 9.38], "O77": [3.05, 9.62, 2.83], "O78": [6.94, 1.99, 1.59], "O79": [3.31, 0.85, 4.36], "O80": [7.06, 1.18, 8.53], "O81": [4.19, 8.06, 0.6], "O82": [9.46, 1.14, 7.66], "O83": [2.98, 3.16, 5.77], "O84": [8.5, 10.0, 3.59], "O85": [2.47, 8.45, 5.41], "O86": [6.21, 6.28, 1.62], "O87": [0.34, 5.85, 1.19], "O88": [2.14, 10.47, 9.74], "O89": [10.05, 7.63, 4.68], "O90": [1.61, 6.89, 3.4], "O91": [10.93, 8.78, 1.91], "O92": [3.58, 1.74, 1.61], "O93": [5.32, 3.91, 7.24], "O94": [10.02, 11.2, 10.48], "O95": [4.12, 2.17, 8.88], "O96": [3.39, 10.0, 7.56], "O97": [0.5, 5.73, 9.14], "O98": [4.87, 10.58, 9.69], "O99": [1.16, 11.48, 2.37], "O100": [6.63, 0.63, 3.67], "O101": [5.1, 6.08, 9.18], "O102": [7.79, 7.94, 7.4], "O103": [0.53, 7.24, 7.24], "O104": [0.4, 9.88, 7.29], "O105": [7.31, 5.49, 3.72], "O106": [0.53, 1.77, 4.43], "O107": [8.49, 9.93, 8.92], "O108": [8.81, 7.24, 2.33], "O109": [9.52, 5.26, 5.68], "Co110": [4.0, 6.62, 7.93]}}, "gap_in_hse06_ev": 5.28, "gap_in_r2scan_ev": 4.16, "levels": [{"charges": "+1/0", "above_valence_edge_in_hse06_ev": 0.36, "below_conduction_edge_in_hse06_ev": 4.92, "above_valence_edge_in_r2scan_ev": -0.24, "notes_on_hse06": ["Here a carrier lies mainly on the film's atoms beyond the defect's first neighbours at charge +1, in a trap that the film has anyway or that the defect made."]}, {"charges": "0/−1", "above_valence_edge_in_hse06_ev": 1.99, "below_conduction_edge_in_hse06_ev": 3.29, "above_valence_edge_in_r2scan_ev": 1.49}, {"charges": "−1/−2", "above_valence_edge_in_hse06_ev": 5.7, "below_conduction_edge_in_hse06_ev": -0.42, "above_valence_edge_in_r2scan_ev": 4.56, "notes_on_hse06": ["Here it lies above the conduction edge, so charge −2 is at best metastable."]}], "vertical_levels": [{"from_charge": "0", "to_charge": "−1", "above_valence_edge_in_hse06_ev": 3.17, "below_conduction_edge_in_hse06_ev": 2.1}, {"from_charge": "−1", "to_charge": "0", "above_valence_edge_in_hse06_ev": 0.83, "below_conduction_edge_in_hse06_ev": 4.45}, {"from_charge": "−2", "to_charge": "−1", "above_valence_edge_in_hse06_ev": 3.86, "below_conduction_edge_in_hse06_ev": 1.42}], "u_by_charge_in_hse06_ev": {"−1": 3.71}, "states_in_hse06": [{"charge": "+1", "unpaired_electrons": 3, "carriers": "some trapped elsewhere in the film", "lowest_of_the_charges_tried_at_fermi_levels": "below 0.36 eV", "formation_energy_in_r2scan_ev": 5.89, "correction_included_in_hse06_ev": 0.32, "bonds_of_the_added_Co": "O at 1.82, O at 1.85, O at 1.87, O at 1.88 Å", "atoms_with_most_spin": [{"atom": "Co110", "spin": 3.18}, {"atom": "O48", "spin": -0.63, "from_the_added_atom_angstrom": 3.5, "bonds": "Al at 1.83, Al at 1.91, Al at 2.02 Å"}, {"atom": "O93", "spin": -0.25, "from_the_added_atom_angstrom": 3.0, "bonds": "Al at 1.76, Al at 1.85, Al at 1.94 Å"}, {"atom": "O67", "spin": 0.22, "from_the_added_atom_angstrom": 1.8, "bonds": "Al at 1.74, Co at 1.82, Al at 1.96 Å"}], "other_minima": [{"uncorrected_energy_over_this_in_hse06_ev": 0.18, "unpaired_electrons": 5}, {"uncorrected_energy_over_this_in_hse06_ev": 0.95, "unpaired_electrons": 1, "carriers": "on or beside the defect"}], "unpaired_electrons_tried_in_either_method": [1, 3, 5], "starts": {"HSE06": 3, "r²SCAN": 19}, "largest_force_ev_per_angstrom": 0.035, "relaxed_positions_of_atoms_that_moved_over_0.15_angstrom": {"O93": [5.4, 4.11, 7.16]}}, {"charge": "0", "unpaired_electrons": 4, "carriers": "on or beside the defect", "lowest_of_the_charges_tried_at_fermi_levels": "above 0.36 eV and below 1.99 eV", "formation_energy_in_r2scan_ev": 5.64, "bonds_of_the_added_Co": "O at 1.80, O at 1.85, O at 1.87, O at 1.91 Å", "atoms_with_most_spin": [{"atom": "Co110", "spin": 3.17}, {"atom": "O67", "spin": 0.24, "from_the_added_atom_angstrom": 1.8, "bonds": "Al at 1.73, Co at 1.80, Al at 2.02 Å"}, {"atom": "O101", "spin": 0.2, "from_the_added_atom_angstrom": 1.9, "bonds": "Al at 1.74, Co at 1.87, Al at 1.97 Å"}, {"atom": "O71", "spin": 0.17, "from_the_added_atom_angstrom": 1.9, "bonds": "Al at 1.81, Co at 1.85, Al at 1.87 Å"}], "other_minima": [{"uncorrected_energy_over_this_in_hse06_ev": 0.5, "unpaired_electrons": 2}], "unpaired_electrons_tried_in_either_method": [0, 2, 4], "starts": {"HSE06": 2, "r²SCAN": 10}, "largest_force_ev_per_angstrom": 0.035}, {"charge": "−1", "unpaired_electrons": 3, "carriers": "on or beside the defect", "lowest_of_the_charges_tried_at_fermi_levels": "above 1.99 eV", "formation_energy_in_r2scan_ev": 7.13, "correction_included_in_hse06_ev": 0.16, "bonds_of_the_added_Co": "O at 1.93, O at 1.94, O at 1.95, O at 1.98 Å", "atoms_with_most_spin": [{"atom": "Co110", "spin": 2.71}], "unpaired_electrons_tried_in_either_method": [1, 3], "starts": {"HSE06": 1, "r²SCAN": 11}, "largest_force_ev_per_angstrom": 0.031, "relaxed_positions_of_atoms_that_moved_over_0.15_angstrom": {"O67": [3.13, 4.9, 8.01], "O71": [5.06, 7.72, 6.6], "Co110": [3.99, 6.62, 7.78]}}, {"charge": "−2", "unpaired_electrons": 2, "carriers": "on or beside the defect", "formation_energy_in_r2scan_ev": 11.7, "correction_included_in_hse06_ev": 0.81, "bonds_of_the_added_Co": "O at 1.94, O at 1.97, O at 1.98, O at 2.15 Å", "atoms_with_most_spin": [{"atom": "Co110", "spin": 2.2}, {"atom": "Al12", "spin": -0.14, "from_the_added_atom_angstrom": 2.7, "bonds": "O at 1.77, O at 1.84, O at 1.88, O at 1.92, O at 2.04 Å"}], "other_minima": [{"uncorrected_energy_over_this_in_hse06_ev": 0.43, "unpaired_electrons": 4, "carriers": "some trapped elsewhere in the film"}], "unpaired_electrons_tried_in_either_method": [0, 2, 4], "starts": {"HSE06": 2, "r²SCAN": 12}, "largest_force_ev_per_angstrom": 0.017, "relaxed_positions_of_atoms_that_moved_over_0.15_angstrom": {"Al13": [1.0, 7.36, 8.86], "O59": [2.58, 7.95, 8.75], "O62": [8.58, 7.08, 10.21], "O67": [3.16, 4.99, 8.05], "O70": [0.45, 8.21, -0.32], "O71": [5.08, 7.71, 6.52], "O101": [5.28, 5.95, 9.25], "Co110": [4.07, 6.94, 8.04]}}]}